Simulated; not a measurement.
{"formula": "ScFePd4Ga2", "space_group": "P4/mmm", "property": "plasma frequency and Fermi velocity", "method": {"name": "r²SCAN", "program": "The DFT code and BoltzTraP2 26.3.1", "known_error": "In our tests on 28 metals, its plasma frequencies missed the measured ones by 13% in the median and were mostly too high, most of all in the magnets Fe and FeSn, at 1.7 and 2.6 times the measured."}, "notes": ["BoltzTraP2 interpolated the bands from 216 irreducible k-points. The sums over the Fermi surface are at 300 K, without spin–orbit coupling. The plasma frequency is Drude's, unscreened. All electrons are taken to have one mean free path λ, which isn't calculated. Correlations that make electrons heavier are left out.", "These are the figures of the magnetic order that is given, and can change much with that order.", "The remaining notes are on the crystal's structure and ground state.", "r²SCAN puts the magnetic metals Cr, Fe and Co too low in energy beside many of their compounds, so one that has been made can seem unstable, most of all where that element is among its competing phases.", "r²SCAN can give a metal moments that are too large, or that the real one lacks, and can choose the wrong order."], "structure": {"cell": {"a": 4.35, "c": 6.342}, "sites": [["Sc", "1a", 0, 0, 0], ["Fe", "1d", 0.5, 0.5, 0.5], ["Pd", "4i", 0, 0.5, 0.2632], ["Ga", "1b", 0, 0, 0.5], ["Ga", "1c", 0.5, 0.5, 0]], "relaxed_in": "r²SCAN", "starting_structure": "a calculated one from the Open Quantum Materials Database"}, "values": {"plasma_frequency_eV": 3.76, "rms_fermi_velocity_1e5_m_per_s": 3.85, "resistivity_times_mean_free_path_1e-16_ohm_m2": 15.9, "lowest_plasma_frequency_eV": 2.77, "highest_plasma_frequency_eV": 4.17, "resistivity_times_mean_free_path_along_best_axis_1e-16_ohm_m2": 13.1, "resistivity_times_mean_free_path_along_worst_axis_1e-16_ohm_m2": 27.7}, "ground_state": {"method": "r²SCAN", "program": "dft", "energy_above_hull_meV_per_atom": 74, "magnetic_order": "antiferromagnetic"}, "notes_on_the_results": {"notes": ["The plasma frequency is 4.17 eV in the ab plane and 2.77 along c, with a root mean square of 3.76. On their own k-mesh, these sums have 0.55 states per eV and atom at the Fermi level.", "The resistivity times λ is 13.1 × 10⁻¹⁶ Ω m² in the ab plane and 27.7 along c, with a harmonic mean of 15.9."]}, "run_times": {"this_property": ["r²SCAN single point with band energies, 5 runs (16 atoms, 384 k-points, spin-polarised): from 31 s (bands at 45 k-points) to 2.7 min (bands at 320 k-points) on 16 vCPUs, summing to 7.5 min.", "BoltzTraP2, band interpolation and Boltzmann transport, 3 runs (16 atoms, 20 bands): from 4 s (45 irreducible k-points) to 7 s (216 irreducible k-points) on 4 vCPUs (AMD EPYC), summing to 17 s.", "Together these used 2.0 vCPU-hours."]}}